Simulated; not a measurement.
{"formula": "CsGd(SO4)2", "space_group": "R32", "property": "magnetic ground state among collinear orders", "method": {"name": "r²SCAN", "program": "dft", "known_error": "On compounds whose moments are Gd's in our tests, it told rightly whether a magnet has a net moment or is an antiferromagnet in 74 of 88, and gave a net moment to 14 of the 68 antiferromagnets. Its competing phases and elements may have used any of our builds. Put on one zero, their energies agreed within 0.13 meV per atom in nine of ten, but about one magnetic run in fifty ended in another state."}, "notes": ["The moments are spins alone, and a site's is that within a sphere whose radius is about 0.4 of its atom's shortest bond.", "The gap in r²SCAN is typically 20 to 30% too narrow, by our tests."], "caution": "Some of these results are doubtful; see the notes after them.", "structure": {"cell": {"a": 5.151, "c": 26.817}, "sites": [["Cs", "3a", 0, 0, 0], ["Gd", "3b", 0, 0, 0.5], ["S", "6c", 0, 0, 0.2397], ["O", "6c", 0, 0, 0.2938], ["O", "18f", 0.0492, 0.6374, 0.8868]], "relaxed_in": "r²SCAN", "starting_structure": "a calculated one, made by putting other elements into a structure from the Materials Project or the Crystallography Open Database and relaxing it with the learned potential PET-OMat"}, "values": {"magnetic_order": "ferromagnetic", "kind_of_order_is_decided_in_this_method": false, "net_moment_μB_per_formula_unit": 7.0, "magnetisation_T": 0.4, "site_moments_μB": {"Gd": 6.87}, "list_of_orders": [{"order": "spins opposed in none of the Gd–Gd pairs at 5.15 Å and all at 9.42 Å", "energy_meV_per_magnetic_atom": 0.0}, {"order": "parallel spins", "energy_meV_per_magnetic_atom": 0}, {"order": "spins opposed in 2/3 of the Gd–Gd pairs at 5.15 Å and 2/3 at 9.42 Å", "energy_meV_per_magnetic_atom": 0.1}, {"order": "spins opposed in 2/3 of the Gd–Gd pairs at 5.15 Å and 1/3 at 9.42 Å", "energy_meV_per_magnetic_atom": 0.1}]}, "ground_state": {"method": "r²SCAN", "program": "dft", "energy_above_hull_meV_per_atom": 12}, "notes_on_the_results": {"notes": ["By their coarse meshes of k-points, the list's energies can be several meV off.", "The lowest orders that were compared lie within 1 meV per magnetic atom of each other, so in this method the crystal would order only below about 10 K, if at all, unless other pairs of spins couple more strongly.", "The crystal lies 12 meV per atom above another structure of this formula, one built by analogy with a form of CsYS₂O₈, in space group P-3.", "The magnetic order is undecided, since the lowest states are too close to rank with confidence. One of them has opposed spins and no net moment, and the values are for another.", "This is the lowest state found from four collinear starts. The list's distances and energies, per Gd, are from rougher runs with fewer k-points, on the structure relaxed from parallel spins. With the full k-points, and relaxed only where that promised a gain, the best other state lies within 0.1 meV per Gd of it."]}}